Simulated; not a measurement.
{"series": "on several surfaces: first BCl₃ binds at X–H and loses Cl as HCl; and in this step H₂O replaces the grafted group's Cl with OH, releasing HCl", "what_changes": "the surface", "about": "These values are gathered from the members' own records, and the series may have further members that aren't given here. A pair of members is compared in the methods that have both. The methods disagree on it if two put it in opposite orders, each by more than any stated margin, and it's otherwise too close to tell if one is within that margin. Signs are counted likewise. A percentage is null where the mean size is within the margin. Agreement between methods doesn't show that they're right.", "quantities": [{"quantity": "the barrier from the lowest earlier minimum on the surface to the saddle, in eV", "methods_and_checks": ["Plane-wave PAW DFT on slabs in VASP 6.6.1, with no zero-point terms. A learned potential proposed the structures, r²SCAN+rVV10 converged them, and any other method is a single point on those. This sort of step missed our check against measurements. Against 4 measured apparent activation energies, of silanes with silica's OH and of water with Al–CH₃, with zero-point terms added, r²SCAN+rVV10 was off by 0.27 eV on average (31% of their mean size), and too low in 2. On the same structures the error was 0.26 eV (30%) in HSE06-D3(BJ), 0.28 eV (33%) in rev-vdW-DF2, 0.48 eV (56%) in RPBE. Of 5 differences over 0.3 eV between those cases, r²SCAN+rVV10 had the right sign in 3, and was off by 0.45 eV (55%) on average. One reference was measured in supercritical CO₂, and one is our slope through two measured rates. No barrier of a metal precursor, or on a nitride, was checked. As a rough test of energies, one molecule's ligand exchanges in r²SCAN+rVV10 released this share of a whole cycle's measured heat, which includes the film's condensation: 72% for Al₂O₃. These checks, and any counts of repeated searches, are from calculations in our DFT code, another code. On our DFT code's structures for 81 cases, VASP's barriers and energies differed from that code's by a mean 0.016 eV in r²SCAN+rVV10 (1.4% of their mean size), by 0.009 eV or less in HSE06-D3(BJ) and RPBE (under 1%), and by 0.031 eV in rev-vdW-DF2 (3%). In the 38 quickest of 64 cases that were repeated whole, r²SCAN+rVV10's values differed by a median 0.013 eV (1%). But three of those searches ended with another path or site, and had values up to fourfold, or 1.5 eV, apart. RPBE has no dispersion term, so can put a state that dispersion binds, as it does a large adsorbed molecule, far too high. The methods' agreement is therefore also counted without it."], "members": [{"member": "hydroxylated monoclinic HfO₂(-111), with 2.3 terminal OH and 2.3 bridging OH per nm²", "note": "Its own record lists a doubt. It counts from the gas bound at another site.", "r²SCAN+rVV10": 1.69, "HSE06-D3(BJ)": 1.59, "rev-vdW-DF2": 1.58, "RPBE": 1.22}, {"member": "hydroxylated α-Al₂O₃(0001), with 15.3 bridging OH per nm²", "note": "Its own record lists a doubt.", "r²SCAN+rVV10": 0.43, "HSE06-D3(BJ)": 0.47, "rev-vdW-DF2": 0.43, "RPBE": 0.64}], "agreement": {"margin": 0.03, "all methods but RPBE": {"on_each_member's_sign": {"agree": 2, "disagree": 0}, "on_each_pair's_order": {"agree": 1, "disagree": 0}}, "all methods": {"on_each_member's_sign": {"agree": 2, "disagree": 0}, "on_each_pair's_order": {"agree": 1, "disagree": 0}}, "HSE06-D3(BJ) against r²SCAN+rVV10": {"on_each_member's_sign": {"agree": 2, "disagree": 0}, "on_each_pair's_order": {"agree": 1, "disagree": 0}, "mean_difference": -0.03, "mean_absolute_difference_as_percent_of_the_mean_size": 6.6, "mean_absolute_difference_in_changes_between_members_as_percent_of_their_mean_size": 11.1}, "rev-vdW-DF2 against r²SCAN+rVV10": {"on_each_member's_sign": {"agree": 2, "disagree": 0}, "on_each_pair's_order": {"agree": 1, "disagree": 0}, "mean_difference": -0.055, "mean_absolute_difference_as_percent_of_the_mean_size": 5.2, "mean_absolute_difference_in_changes_between_members_as_percent_of_their_mean_size": 8.7}, "RPBE against r²SCAN+rVV10": {"on_each_member's_sign": {"agree": 2, "disagree": 0}, "on_each_pair's_order": {"agree": 1, "disagree": 0}, "mean_difference": -0.13, "mean_absolute_difference_as_percent_of_the_mean_size": 32.1, "mean_absolute_difference_in_changes_between_members_as_percent_of_their_mean_size": 54.0}}}, {"quantity": "the largest rise on the whole way from the reactants to the products, any desorption included, in eV", "methods_and_checks": ["Plane-wave PAW DFT on slabs in VASP 6.6.1, with no zero-point terms. A learned potential proposed the structures, r²SCAN+rVV10 converged them, and any other method is a single point on those. This sort of step missed our check against measurements. Against 4 measured apparent activation energies, of silanes with silica's OH and of water with Al–CH₃, with zero-point terms added, r²SCAN+rVV10 was off by 0.27 eV on average (31% of their mean size), and too low in 2. On the same structures the error was 0.26 eV (30%) in HSE06-D3(BJ), 0.28 eV (33%) in rev-vdW-DF2, 0.48 eV (56%) in RPBE. Of 5 differences over 0.3 eV between those cases, r²SCAN+rVV10 had the right sign in 3, and was off by 0.45 eV (55%) on average. One reference was measured in supercritical CO₂, and one is our slope through two measured rates. No barrier of a metal precursor, or on a nitride, was checked. As a rough test of energies, one molecule's ligand exchanges in r²SCAN+rVV10 released this share of a whole cycle's measured heat, which includes the film's condensation: 72% for Al₂O₃. These checks, and any counts of repeated searches, are from calculations in our DFT code, another code. On our DFT code's structures for 81 cases, VASP's barriers and energies differed from that code's by a mean 0.016 eV in r²SCAN+rVV10 (1.4% of their mean size), by 0.009 eV or less in HSE06-D3(BJ) and RPBE (under 1%), and by 0.031 eV in rev-vdW-DF2 (3%). In the 38 quickest of 64 cases that were repeated whole, r²SCAN+rVV10's values differed by a median 0.013 eV (1%). But three of those searches ended with another path or site, and had values up to fourfold, or 1.5 eV, apart. RPBE has no dispersion term, so can put a state that dispersion binds, as it does a large adsorbed molecule, far too high. The methods' agreement is therefore also counted without it."], "members": [{"member": "hydroxylated monoclinic HfO₂(-111), with 2.3 terminal OH and 2.3 bridging OH per nm²", "note": "Its own record lists a doubt. It counts from the gas bound at another site.", "r²SCAN+rVV10": 1.69, "HSE06-D3(BJ)": 1.59, "rev-vdW-DF2": 1.58, "RPBE": 1.22}, {"member": "hydroxylated α-Al₂O₃(0001), with 15.3 bridging OH per nm²", "note": "Its own record lists a doubt.", "r²SCAN+rVV10": 0.48, "HSE06-D3(BJ)": 0.47, "rev-vdW-DF2": 0.44, "RPBE": 0.64}], "agreement": {"margin": 0.03, "all methods but RPBE": {"on_each_member's_sign": {"agree": 2, "disagree": 0}, "on_each_pair's_order": {"agree": 1, "disagree": 0}}, "all methods": {"on_each_member's_sign": {"agree": 2, "disagree": 0}, "on_each_pair's_order": {"agree": 1, "disagree": 0}}, "HSE06-D3(BJ) against r²SCAN+rVV10": {"on_each_member's_sign": {"agree": 2, "disagree": 0}, "on_each_pair's_order": {"agree": 1, "disagree": 0}, "mean_difference": -0.055, "mean_absolute_difference_as_percent_of_the_mean_size": 5.1, "mean_absolute_difference_in_changes_between_members_as_percent_of_their_mean_size": 7.4}, "rev-vdW-DF2 against r²SCAN+rVV10": {"on_each_member's_sign": {"agree": 2, "disagree": 0}, "on_each_pair's_order": {"agree": 1, "disagree": 0}, "mean_difference": -0.075, "mean_absolute_difference_as_percent_of_the_mean_size": 6.9, "mean_absolute_difference_in_changes_between_members_as_percent_of_their_mean_size": 5.8}, "RPBE against r²SCAN+rVV10": {"on_each_member's_sign": {"agree": 2, "disagree": 0}, "on_each_pair's_order": {"agree": 1, "disagree": 0}, "mean_difference": -0.155, "mean_absolute_difference_as_percent_of_the_mean_size": 29.0, "mean_absolute_difference_in_changes_between_members_as_percent_of_their_mean_size": 52.1}}}, {"quantity": "the saddle's energy from the gas, in eV", "methods_and_checks": ["Plane-wave PAW DFT on slabs in VASP 6.6.1, with no zero-point terms. A learned potential proposed the structures, r²SCAN+rVV10 converged them, and any other method is a single point on those. This sort of step missed our check against measurements. Against 4 measured apparent activation energies, of silanes with silica's OH and of water with Al–CH₃, with zero-point terms added, r²SCAN+rVV10 was off by 0.27 eV on average (31% of their mean size), and too low in 2. On the same structures the error was 0.26 eV (30%) in HSE06-D3(BJ), 0.28 eV (33%) in rev-vdW-DF2, 0.48 eV (56%) in RPBE. Of 5 differences over 0.3 eV between those cases, r²SCAN+rVV10 had the right sign in 3, and was off by 0.45 eV (55%) on average. One reference was measured in supercritical CO₂, and one is our slope through two measured rates. No barrier of a metal precursor, or on a nitride, was checked. As a rough test of energies, one molecule's ligand exchanges in r²SCAN+rVV10 released this share of a whole cycle's measured heat, which includes the film's condensation: 72% for Al₂O₃. These checks, and any counts of repeated searches, are from calculations in our DFT code, another code. On our DFT code's structures for 81 cases, VASP's barriers and energies differed from that code's by a mean 0.016 eV in r²SCAN+rVV10 (1.4% of their mean size), by 0.009 eV or less in HSE06-D3(BJ) and RPBE (under 1%), and by 0.031 eV in rev-vdW-DF2 (3%). In the 38 quickest of 64 cases that were repeated whole, r²SCAN+rVV10's values differed by a median 0.013 eV (1%). But three of those searches ended with another path or site, and had values up to fourfold, or 1.5 eV, apart. RPBE has no dispersion term, so can put a state that dispersion binds, as it does a large adsorbed molecule, far too high. The methods' agreement is therefore also counted without it."], "members": [{"member": "hydroxylated monoclinic HfO₂(-111), with 2.3 terminal OH and 2.3 bridging OH per nm²", "note": "Its own record lists a doubt.", "r²SCAN+rVV10": 0.39, "HSE06-D3(BJ)": 0.38, "rev-vdW-DF2": 0.43, "RPBE": 0.57}, {"member": "hydroxylated α-Al₂O₃(0001), with 15.3 bridging OH per nm²", "note": "Its own record lists a doubt.", "r²SCAN+rVV10": -0.29, "HSE06-D3(BJ)": -0.19, "rev-vdW-DF2": -0.23, "RPBE": 0.38}], "agreement": {"margin": 0.03, "all methods but RPBE": {"on_each_member's_sign": {"agree": 2, "disagree": 0}, "on_each_pair's_order": {"agree": 1, "disagree": 0}}, "all methods": {"on_each_member's_sign": {"agree": 1, "disagree": 1}, "on_each_pair's_order": {"agree": 1, "disagree": 0}}, "HSE06-D3(BJ) against r²SCAN+rVV10": {"on_each_member's_sign": {"agree": 2, "disagree": 0}, "on_each_pair's_order": {"agree": 1, "disagree": 0}, "mean_difference": 0.045, "mean_absolute_difference_as_percent_of_the_mean_size": 16.2, "mean_absolute_difference_in_changes_between_members_as_percent_of_their_mean_size": 16.2}, "rev-vdW-DF2 against r²SCAN+rVV10": {"on_each_member's_sign": {"agree": 2, "disagree": 0}, "on_each_pair's_order": {"agree": 1, "disagree": 0}, "mean_difference": 0.05, "mean_absolute_difference_as_percent_of_the_mean_size": 14.7, "mean_absolute_difference_in_changes_between_members_as_percent_of_their_mean_size": 2.9}, "RPBE against r²SCAN+rVV10": {"on_each_member's_sign": {"agree": 1, "disagree": 1}, "on_each_pair's_order": {"agree": 1, "disagree": 0}, "mean_difference": 0.425, "mean_absolute_difference_as_percent_of_the_mean_size": 125.0, "mean_absolute_difference_in_changes_between_members_as_percent_of_their_mean_size": 72.1}}}, {"quantity": "the adsorption energy, in eV", "methods_and_checks": ["Plane-wave PAW DFT on slabs in VASP 6.6.1, with no zero-point terms. A learned potential proposed the structures, r²SCAN+rVV10 converged them, and any other method is a single point on those. This sort of step missed our check against measurements. Against 4 measured apparent activation energies, of silanes with silica's OH and of water with Al–CH₃, with zero-point terms added, r²SCAN+rVV10 was off by 0.27 eV on average (31% of their mean size), and too low in 2. On the same structures the error was 0.26 eV (30%) in HSE06-D3(BJ), 0.28 eV (33%) in rev-vdW-DF2, 0.48 eV (56%) in RPBE. Of 5 differences over 0.3 eV between those cases, r²SCAN+rVV10 had the right sign in 3, and was off by 0.45 eV (55%) on average. One reference was measured in supercritical CO₂, and one is our slope through two measured rates. No barrier of a metal precursor, or on a nitride, was checked. As a rough test of energies, one molecule's ligand exchanges in r²SCAN+rVV10 released this share of a whole cycle's measured heat, which includes the film's condensation: 72% for Al₂O₃. These checks, and any counts of repeated searches, are from calculations in our DFT code, another code. On our DFT code's structures for 81 cases, VASP's barriers and energies differed from that code's by a mean 0.016 eV in r²SCAN+rVV10 (1.4% of their mean size), by 0.009 eV or less in HSE06-D3(BJ) and RPBE (under 1%), and by 0.031 eV in rev-vdW-DF2 (3%). In the 38 quickest of 64 cases that were repeated whole, r²SCAN+rVV10's values differed by a median 0.013 eV (1%). But three of those searches ended with another path or site, and had values up to fourfold, or 1.5 eV, apart. RPBE has no dispersion term, so can put a state that dispersion binds, as it does a large adsorbed molecule, far too high. The methods' agreement is therefore also counted without it."], "members": [{"member": "hydroxylated monoclinic HfO₂(-111), with 2.3 terminal OH and 2.3 bridging OH per nm²", "note": "Its own record lists a doubt.", "r²SCAN+rVV10": -1.3, "HSE06-D3(BJ)": -1.21, "rev-vdW-DF2": -1.15, "RPBE": -0.65}, {"member": "hydroxylated α-Al₂O₃(0001), with 15.3 bridging OH per nm²", "note": "Its own record lists a doubt.", "r²SCAN+rVV10": -0.72, "HSE06-D3(BJ)": -0.66, "rev-vdW-DF2": -0.66, "RPBE": -0.26}], "agreement": {"margin": 0.03, "all methods but RPBE": {"on_each_member's_sign": {"agree": 2, "disagree": 0}, "on_each_pair's_order": {"agree": 1, "disagree": 0}}, "all methods": {"on_each_member's_sign": {"agree": 2, "disagree": 0}, "on_each_pair's_order": {"agree": 1, "disagree": 0}}, "HSE06-D3(BJ) against r²SCAN+rVV10": {"on_each_member's_sign": {"agree": 2, "disagree": 0}, "on_each_pair's_order": {"agree": 1, "disagree": 0}, "mean_difference": 0.075, "mean_absolute_difference_as_percent_of_the_mean_size": 7.4, "mean_absolute_difference_in_changes_between_members_as_percent_of_their_mean_size": 5.2}, "rev-vdW-DF2 against r²SCAN+rVV10": {"on_each_member's_sign": {"agree": 2, "disagree": 0}, "on_each_pair's_order": {"agree": 1, "disagree": 0}, "mean_difference": 0.105, "mean_absolute_difference_as_percent_of_the_mean_size": 10.4, "mean_absolute_difference_in_changes_between_members_as_percent_of_their_mean_size": 15.5}, "RPBE against r²SCAN+rVV10": {"on_each_member's_sign": {"agree": 2, "disagree": 0}, "on_each_pair's_order": {"agree": 1, "disagree": 0}, "mean_difference": 0.555, "mean_absolute_difference_as_percent_of_the_mean_size": 55.0, "mean_absolute_difference_in_changes_between_members_as_percent_of_their_mean_size": 32.8}}}, {"quantity": "the reaction energy, in eV", "methods_and_checks": ["Plane-wave PAW DFT on slabs in VASP 6.6.1, with no zero-point terms. A learned potential proposed the structures, r²SCAN+rVV10 converged them, and any other method is a single point on those. This sort of step missed our check against measurements. Against 4 measured apparent activation energies, of silanes with silica's OH and of water with Al–CH₃, with zero-point terms added, r²SCAN+rVV10 was off by 0.27 eV on average (31% of their mean size), and too low in 2. On the same structures the error was 0.26 eV (30%) in HSE06-D3(BJ), 0.28 eV (33%) in rev-vdW-DF2, 0.48 eV (56%) in RPBE. Of 5 differences over 0.3 eV between those cases, r²SCAN+rVV10 had the right sign in 3, and was off by 0.45 eV (55%) on average. One reference was measured in supercritical CO₂, and one is our slope through two measured rates. No barrier of a metal precursor, or on a nitride, was checked. As a rough test of energies, one molecule's ligand exchanges in r²SCAN+rVV10 released this share of a whole cycle's measured heat, which includes the film's condensation: 72% for Al₂O₃. These checks, and any counts of repeated searches, are from calculations in our DFT code, another code. On our DFT code's structures for 81 cases, VASP's barriers and energies differed from that code's by a mean 0.016 eV in r²SCAN+rVV10 (1.4% of their mean size), by 0.009 eV or less in HSE06-D3(BJ) and RPBE (under 1%), and by 0.031 eV in rev-vdW-DF2 (3%). In the 38 quickest of 64 cases that were repeated whole, r²SCAN+rVV10's values differed by a median 0.013 eV (1%). But three of those searches ended with another path or site, and had values up to fourfold, or 1.5 eV, apart. RPBE has no dispersion term, so can put a state that dispersion binds, as it does a large adsorbed molecule, far too high. The methods' agreement is therefore also counted without it."], "members": [{"member": "hydroxylated monoclinic HfO₂(-111), with 2.3 terminal OH and 2.3 bridging OH per nm²", "note": "Its own record lists a doubt.", "r²SCAN+rVV10": -0.28, "HSE06-D3(BJ)": -0.18, "rev-vdW-DF2": -0.24, "RPBE": -0.25}, {"member": "hydroxylated α-Al₂O₃(0001), with 15.3 bridging OH per nm²", "note": "Its own record lists a doubt.", "r²SCAN+rVV10": -0.74, "HSE06-D3(BJ)": -0.67, "rev-vdW-DF2": -0.69, "RPBE": -0.62}], "agreement": {"margin": 0.03, "all methods but RPBE": {"on_each_member's_sign": {"agree": 2, "disagree": 0}, "on_each_pair's_order": {"agree": 1, "disagree": 0}}, "all methods": {"on_each_member's_sign": {"agree": 2, "disagree": 0}, "on_each_pair's_order": {"agree": 1, "disagree": 0}}, "HSE06-D3(BJ) against r²SCAN+rVV10": {"on_each_member's_sign": {"agree": 2, "disagree": 0}, "on_each_pair's_order": {"agree": 1, "disagree": 0}, "mean_difference": 0.085, "mean_absolute_difference_as_percent_of_the_mean_size": 16.7, "mean_absolute_difference_in_changes_between_members_as_percent_of_their_mean_size": 6.5}, "rev-vdW-DF2 against r²SCAN+rVV10": {"on_each_member's_sign": {"agree": 2, "disagree": 0}, "on_each_pair's_order": {"agree": 1, "disagree": 0}, "mean_difference": 0.045, "mean_absolute_difference_as_percent_of_the_mean_size": 8.8, "mean_absolute_difference_in_changes_between_members_as_percent_of_their_mean_size": 2.2}, "RPBE against r²SCAN+rVV10": {"on_each_member's_sign": {"agree": 2, "disagree": 0}, "on_each_pair's_order": {"agree": 1, "disagree": 0}, "mean_difference": 0.075, "mean_absolute_difference_as_percent_of_the_mean_size": 14.7, "mean_absolute_difference_in_changes_between_members_as_percent_of_their_mean_size": 19.6}}}]}